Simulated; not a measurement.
{"formula": "AmAsO4", "space_group": "I4_1/a", "property": "refractive index and optical absorption", "method": {"name": "r²SCAN by independent particles, moved to HSE06's gap, without excitons, local fields, phonons or spin–orbit coupling", "program": "dft", "known_error": "In our test on PbTe, whose gap spin–orbit coupling nearly closes, this method falsely made it a solar cell of 28% efficiency."}, "notes": ["Spin–orbit coupling, which is left out, splits a partly filled f shell, and may change the gap and this spectrum markedly.", "The onsets share the error of HSE06's gap. We have no test on such magnets, and in our tests on four magnetic dioxides of actinides HSE06 missed the measured gap by 0.3 eV on average.", "The remaining notes are on the crystal's structure and ground state.", "Nearly all the compounds of Am from which the hull is built are copies of like elements' compounds, so a missing competing phase is likelier than usual.", "A partly filled 5f shell has several states in r²SCAN, and a calculation can end in one that is up to 0.1 eV per atom above the lowest, with another gap and another ranking of the magnetic orders. In our tests against measurement, r²SCAN bound trivalent americium too weakly, by about 0.8 eV for each Am atom, and tetravalent by 0.4. So it can make americium divalent where it really isn't.", "The ground state's moments on americium are the spins alone, without the orbital moments that spin–orbit coupling brings. In trivalent americium, the usual kind, the orbital moment cancels the spin, so americium may really have no moment.", "r²SCAN puts the filled 5f levels of americium too high and the empty ones too low, so the real gap may be much wider than r²SCAN's, as it was by 1.5 to 2 eV in our tests of three dioxides.", "The ground state's two gaps alone don't show whether spin–orbit coupling has inverted the bands.", "With spin–orbit coupling a gap in r²SCAN is usually too narrow, unless the bands are inverted, so it needn't be nearer the real one than the gap without.", "r²SCAN can choose the wrong magnetic order, or give one to a crystal that really has none."], "caution": "Some of these results are doubtful; see the notes after them.", "values": {"refractive_index_at_long_wavelengths": 1.9, "electronic_permittivity": 3.61, "refractive_index_at_589_nm": 1.93, "refractive_index_at_589_nm_by_polarisation": {"across c": 1.92, "along c": 1.93}, "birefringence_at_long_wavelengths": 0.002, "birefringence_at_589_nm": 0.003, "abbe_number": 43, "onset_of_direct_absorption_at_1_per_μm_eV": 3.59, "onset_above_band_gap_eV": 0.04, "onset_of_direct_absorption_at_10_per_μm_eV": 3.67, "direct_absorption_at_589_nm_per_μm": 0, "efficiency_of_an_ideal_solar_cell_0.5_μm_thick_by_direct_absorption_percent": 0.7}, "structure": {"origin_choice": 2, "cell": {"a": 5.124, "c": 11.502}, "sites": [["Am", "4a", 0, 0.25, 0.125], ["As", "4b", 0, 0.25, 0.625], ["O", "16f", 0.1376, 0.0059, 0.704]], "relaxed_in": "r²SCAN", "starting_structure": "a guess, made by putting other elements into another crystal's structure, with its cell estimated from like compounds, by learned potentials and a fit to DFT's volumes"}, "ground_state": {"method": "r²SCAN", "program": "dft", "energy_above_hull_meV_per_atom": 0, "magnetic_order": "antiferromagnetic"}, "notes_on_the_results": {"notes": ["Spin–orbit coupling takes much of r²SCAN's gap, so this spectrum, which lacks it, may be far from the real one.", "Every transition is moved up by 2.80 eV, which makes the least direct gap 3.59 eV, as in HSE06. The band gap in HSE06 is 3.56 eV, and without phonons nothing is absorbed between the two.", "The transition across r²SCAN's least direct gap, at Γ, is forbidden or nearly so: its Kane energy 2|p|²/m is under 0.01 eV. No transition at that point up to 3.0 eV higher has a mean Kane energy of 1 eV. But absorption is strong just above that gap, so the transition across the least direct gap doesn't describe the edge.", "The polarisations' onsets lie close together: their spread, from where one reaches 1 per μm to where all do, is 0.01 eV.", "Up to 11 eV, the mean ε₂, smoothed by 0.1 eV, has 6 peaks, of which the lowest in energy and the most prominent are 0.77 at 3.7 eV, 1.5 at 7.7 eV, 2.0 at 8.3 eV and 3.6 at 9.6 eV.", "The shift exceeds the gap that it corrects, so the strength of the absorption near the edge is uncertain. Where that absorption is strong, the index is uncertain too, even at long wavelengths. In a magnet one shift for all transitions is crude, and those within an ion's own shell, which colour many such crystals, are missing. With Am, spin–orbit coupling could lower the edge by anything from almost nothing to about 1.2 eV, and no value from this spectrum is corrected for that. If p, d or f levels of Am form a band edge, spin–orbit coupling mixes them, which can brighten a weak or forbidden transition, though not one that parity forbids. r²SCAN misplaces the f levels of Am, so the transitions from or to them are unreliable."]}, "run_times": {"this_property": ["HSE06 single point with band energies, 2 runs (12 atoms, 4×4×4 k-mesh, bands at 1 k-point, spin-polarised): 66 to 86 s each on 16 vCPUs.", "PBEsol+U single point, 2 runs (12 atoms, 16 k-points, spin-polarised): 6 to 13 s each on 4 vCPUs (Intel Xeon).", "PBEsol+U search for the lowest filling of the orbitals (12 atoms, 16 k-points, spin-polarised, light settings): 39 s on 4 vCPUs (Intel Xeon).", "r²SCAN single point with independent-particle optics, 2 runs (12 atoms, 256 k-points, spin-polarised): 1.9 min (1 k-point for the optics, 40 empty bands) and 14 min (59 empty bands, k·p interpolation between the k-points) on 4 vCPUs (Intel Xeon).", "Together these used 1.8 vCPU-hours."]}}